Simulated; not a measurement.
{"formula": "C30H20Cl2", "space_group": "P-1", "property": "spin–orbit splittings at the band edges", "method": {"name": "r²SCAN with spin–orbit coupling", "program": "dft", "known_error": "In our tests on 11 semiconductors with no atom heavier than tellurium, r²SCAN's split-off energies were typically 5% under the measured ones (in Carrier and Wei, arXiv:cond-mat/0403409), while its gaps are usually too narrow, and its spin splittings have had only one test against measurement (Sakano et al., arXiv:1205.3005)."}, "notes": ["The bands, and so the gap, were made self-consistent with spin–orbit coupling, with no atom moved.", "The crystal has an inversion, which with time reversal keeps every level twofold, so no band's spins are split.", "Coordinates of k are in the reciprocal axes of the conventional cell."], "caution": "The crystal's structure or ground state is in some doubt; see the notes after the results.", "values": {"r²SCAN_gap_without_the_coupling_eV": 1.71, "r²SCAN_gap_with_the_coupling_eV": 1.71, "valence_top_at": "zone-boundary point k = (0.5, 0.5, 0.5)", "conduction_bottom_at": "zone-boundary point k = (0.5, 0, 0.5)", "valence_spin_splitting_meV": 0, "valence_spin_splitting_coefficient_α_eV_Å": 0, "conduction_spin_splitting_meV": 0, "conduction_spin_splitting_coefficient_α_eV_Å": 0}, "structure": {"cell": {"a": 6.736, "b": 9.436, "c": 9.454, "alpha": 66.69, "beta": 72.81, "gamma": 79.1}, "sites": [["C", "2i", 0.0174, 0.0395, 0.3097], ["C", "2i", 0.0774, 0.7848, 0.085], ["C", "2i", 0.1097, 0.3051, 0.1867], ["C", "2i", 0.1004, 0.5898, 0.3435], ["C", "2i", 0.0973, 0.6434, 0.7683], ["C", "2i", 0.1193, 0.3788, 0.5947], ["C", "2i", 0.1388, 0.1874, 0.8559], ["C", "2i", 0.1652, 0.1469, 0.2274], ["C", "2i", 0.1887, 0.9069, 0.6459], ["C", "2i", 0.1925, 0.6766, 0.1821], ["C", "2i", 0.2184, 0.4681, 0.437], ["C", "2i", 0.2331, 0.2658, 0.7009], ["C", "2i", 0.2507, 0.7487, 0.6815], ["C", "2i", 0.4395, 0.437, 0.3682], ["C", "2i", 0.4692, 0.7048, 0.6235], ["H", "2i", 0.063, 0.9168, 0.3394], ["H", "2i", 0.1501, 0.8462, 0.9615], ["H", "2i", 0.1385, 0.5198, 0.801], ["H", "2i", 0.2278, 0.3869, 0.1213], ["H", "2i", 0.231, 0.1055, 0.9346], ["H", "2i", 0.3056, 0.9896, 0.5808], ["H", "2i", 0.3569, 0.653, 0.1335], ["H", "2i", 0.3995, 0.2447, 0.6588], ["H", "2i", 0.4323, 0.1993, 0.4346], ["H", "2i", 0.4677, 0.4639, 0.6956], ["Cl", "2i", 0.425, 0.0814, 0.1733]], "relaxed_in": "r²SCAN+rVV10", "starting_structure": "a measured one from the Crystallography Open Database"}, "ground_state": {"method": "r²SCAN+rVV10", "program": "dft", "energy_above_hull_meV_per_atom": 180, "magnetic_order": "none"}, "notes_on_the_results": {"notes": ["Without the coupling, neither edge is a threefold level that lies clear of the other bands, so no split-off energy is given.", "The remaining notes are on the crystal's structure and ground state.", "Its volume ends 7% smaller than in the measured structure from which it began. The calculation leaves out thermal and zero-point expansion.", "In our tests on crystals of molecules, so narrow a gap in r²SCAN+rVV10 was typically 25 to 40% narrower than HSE06's, which may itself be too narrow."]}, "run_times": {"this_property": ["r²SCAN single point, 2 runs (52 atoms): 9 s (24 k-points) and 16 s (80 k-points) on 16 vCPUs (AMD EPYC).", "r²SCAN single point with band energies, 3 runs (52 atoms, 24 k-points): from 6 s (bands at 15 k-points) to 18 s (bands at 81 k-points) on 16 vCPUs (AMD EPYC), summing to 41 s.", "r²SCAN+SOC single point with band energies (52 atoms, 24 k-points, with a search for the band edges over many further k-points): 15 s on 16 vCPUs (AMD EPYC).", "Together these used 22 vCPU-minutes."]}}